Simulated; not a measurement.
{"formula": "MnC6H2O4N2·2H2O", "space_group": "P-1", "property": "electric field gradients and quadrupole couplings", "method": {"name": "r²SCAN+rVV10", "program": "dft", "known_error": "In our tests on 74 crystals, none a known magnet or with a U, 83 quadrupole couplings lay typically 10% from the measured ones, but small ones can be far off, and in four salts with nearly degenerate d orbitals Fe's Mössbauer splittings were mostly 1.6 to 3 times too large."}, "notes": ["The gradients are for atoms at rest. Vzz is the tensor's principal value of largest size. A coupling is the size of eQVzz/h, for the isotope's tabulated quadrupole moment Q (Stone, IAEA, INDC(NDS)-0833, 2021). A site's number counts its element's sites in the structure's order.", "The gradients are those of the magnetic state, whose order, uneven filling of the orbitals or slight distortion can give a site a gradient or an asymmetry that the structure's symmetry forbids. Where it makes a site's atoms differ, the largest is given. An NQR line leaves out the hyperfine field of that order, which would split it.", "Our tests had no ²H, and no ¹⁴N in a molecule. Where water or a CH₃, NH₃ or NH₄ group turns, a measured coupling is an average, and can be far smaller.", "The remaining notes are on the crystal's structure and ground state.", "Without a U, the gap in r²SCAN+rVV10 of a compound with moments on an open d shell can be several times too narrow.", "r²SCAN+rVV10 can choose the wrong magnetic order, or give one to a crystal that really has none."], "caution": "Some of these results are doubtful; see the notes after them.", "structure": {"cell": {"a": 4.892, "b": 6.432, "c": 7.274, "alpha": 101.4, "beta": 102.89, "gamma": 111.92}, "sites": [["Mn", "1a", 0, 0, 0], ["C", "2i", 0.0946, 0.8747, 0.3823], ["C", "2i", 0.1034, 0.8559, 0.5707], ["C", "2i", 0.216, 0.7414, 0.2531], ["O", "2i", 0.194, 0.7683, 0.0827], ["O", "2i", 0.3339, 0.6225, 0.3245], ["O", "2i", 0.455, 0.2949, 0.1326], ["N", "2i", 0.01, 0.9823, 0.6878], ["H", "2i", 0.193, 0.7423, 0.6275], ["H", "2i", 0.4025, 0.6819, 0.9457], ["H", "2i", 0.4419, 0.4411, 0.1945]], "relaxed_in": "r²SCAN+rVV10", "starting_structure": "a measured one from the Crystallography Open Database"}, "values": {"sites": {"Mn": {"Vzz_1e21_V_per_m2": 4.48, "asymmetry": 0.6, "Vzz_axis": "at 58° to its shortest bond (to O)", "isotope": "55Mn", "quadrupole_coupling_size_MHz": 35.7, "highest_NQR_line_MHz": 10.1}, "C1": {"Vzz_1e21_V_per_m2": 2.8, "asymmetry": 0.68}, "C2": {"Vzz_1e21_V_per_m2": 3.65, "asymmetry": 0.78}, "C3": {"Vzz_1e21_V_per_m2": 3.35, "asymmetry": 0.29}, "O1": {"Vzz_1e21_V_per_m2": -10.5, "asymmetry": 0.95, "isotope": "17O", "quadrupole_coupling_size_MHz": 6.51, "highest_NQR_line_MHz": 1.74}, "O2": {"Vzz_1e21_V_per_m2": -13.3, "asymmetry": 0.33, "isotope": "17O", "quadrupole_coupling_size_MHz": 8.24, "highest_NQR_line_MHz": 2.42}, "O3": {"Vzz_1e21_V_per_m2": -12.2, "asymmetry": 0.83, "isotope": "17O", "quadrupole_coupling_size_MHz": 7.57, "highest_NQR_line_MHz": 2.06}, "N": {"Vzz_1e21_V_per_m2": -8.6, "asymmetry": 0.43, "isotope": "14N", "quadrupole_coupling_size_MHz": 4.25, "highest_NQR_line_MHz": 3.64}, "H1": {"Vzz_1e21_V_per_m2": 2.66, "asymmetry": 0.06, "isotope": "2H", "quadrupole_coupling_size_MHz": 0.184, "highest_NQR_line_MHz": 0.141}, "H2": {"Vzz_1e21_V_per_m2": 3.33, "asymmetry": 0.1, "isotope": "2H", "quadrupole_coupling_size_MHz": 0.23, "highest_NQR_line_MHz": 0.178}, "H3": {"Vzz_1e21_V_per_m2": 2.99, "asymmetry": 0.12, "isotope": "2H", "quadrupole_coupling_size_MHz": 0.207, "highest_NQR_line_MHz": 0.161}}}, "ground_state": {"method": "r²SCAN+rVV10", "program": "dft", "energy_above_hull_meV_per_atom": 161, "magnetic_order": "antiferromagnetic"}, "notes_on_the_results": {"notes": ["By Löwdin's projections, Mn's d orbitals hold 5.22 electrons, and dxy + dx²−y² − (dxz + dyz)/2 − dz² is +0.03, with z along the axis of Vzz. These counts move charge from anions to cations, so they compare only between sites with like neighbours, and to about 0.03 electron. A positive imbalance makes Vzz more positive, but uneven p orbitals, which aren't counted, often outweigh it.", "Where the asymmetry is near 1, Vzz's sign and axis say little.", "The remaining notes are on the crystal's structure and ground state.", "Its volume ends 7% smaller than in the measured structure from which it began. The calculation leaves out thermal and zero-point expansion."]}, "run_times": {"this_property": ["r²SCAN+rVV10 single point with electric field gradients (42 atoms, 120 k-points, spin-polarised): 48 s on 16 vCPUs (AMD EPYC).", "r²SCAN+rVV10 single point (42 atoms, 120 k-points, spin-polarised): 55 s on 16 vCPUs (AMD EPYC).", "Together these used 27 vCPU-minutes."]}}